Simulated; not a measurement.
{"series": "Capture at the levels of Cu_Si in 4H-SiC", "what_changes": "the charge", "about": "These values are gathered from the members' own records, and the series may have further members that aren't given here. A pair of members is compared in the methods that have both. The methods disagree on it if two put it in opposite orders, each by more than any stated margin, and it's otherwise too close to tell if one is within that margin. Signs are counted likewise. A percentage is null where the mean size is within the margin. Agreement between methods doesn't show that they're right.", "quantities": [{"quantity": "the level above the valence band, in eV", "methods_and_checks": ["DFT, in supercells of 120 to 224 sites, with the screened hybrid HSE06, r²SCAN with 1/ε∞ of exact exchange (DD-r²SCAN), the middle-range hybrid HISS and plain r²SCAN. Each has its own band edges and its own curves, along the line between the two charges' minima. A small v is a vacancy. HSE06's levels passed their lab check, missing 55 measured ones, mostly in Si, Ge and GaN, by 0.13 eV on average (10% of the gap), while HISS's and r²SCAN's failed it. HSE06's differences within a host missed by 0.14 eV, nearly their own mean size, its only three in oxides were about 0.4 eV too shallow, and no gate oxide or silicon nitride was checked."], "members": [{"member": "(+1/0)", "note": "It lies on the hexagonal site of Si. Its own record has further notes. It's outside the gap in r²SCAN.", "HSE06": 0.08, "DD-r²SCAN": 0.18, "HISS": 0.16, "r²SCAN": -0.02}, {"member": "(0/-1)", "note": "It lies on the hexagonal site of Si.", "HSE06": 1.24, "DD-r²SCAN": 1.4, "HISS": 1.52, "r²SCAN": 0.97}, {"member": "(-1/-2)", "note": "It lies on the hexagonal site of Si.", "HSE06": 1.86, "DD-r²SCAN": 2.05, "HISS": 2.08, "r²SCAN": 1.64}, {"member": "(-2/-3)", "note": "It lies on the hexagonal site of Si.", "HSE06": 2.76, "DD-r²SCAN": 2.93, "HISS": 3.08, "r²SCAN": 2.36}], "agreement": {"margin": 0.03, "all methods": {"on_each_member's_sign": {"agree": 3, "disagree": 0}, "on_each_pair's_order": {"agree": 6, "disagree": 0}}, "DD-r²SCAN against HSE06": {"on_each_member's_sign": {"agree": 4, "disagree": 0}, "on_each_pair's_order": {"agree": 6, "disagree": 0}, "mean_difference": 0.155, "mean_absolute_difference_as_percent_of_the_mean_size": 10.4, "mean_absolute_difference_in_changes_between_members_as_percent_of_their_mean_size": 3.2}, "HISS against HSE06": {"on_each_member's_sign": {"agree": 4, "disagree": 0}, "on_each_pair's_order": {"agree": 6, "disagree": 0}, "mean_difference": 0.225, "mean_absolute_difference_as_percent_of_the_mean_size": 15.2, "mean_absolute_difference_in_changes_between_members_as_percent_of_their_mean_size": 9.0}, "r²SCAN against HSE06": {"on_each_member's_sign": {"agree": 3, "disagree": 0}, "on_each_pair's_order": {"agree": 6, "disagree": 0}, "mean_difference": -0.248, "mean_absolute_difference_as_percent_of_the_mean_size": 16.7, "mean_absolute_difference_in_changes_between_members_as_percent_of_their_mean_size": 11.0}}}, {"quantity": "the mean of the two charges' relaxation energies, in eV", "methods_and_checks": ["DFT, in supercells of 120 to 224 sites, with the screened hybrid HSE06, r²SCAN with 1/ε∞ of exact exchange (DD-r²SCAN), the middle-range hybrid HISS and plain r²SCAN. Each has its own band edges and its own curves, along the line between the two charges' minima. A small v is a vacancy. These missed their lab check: 20 in HSE06, mostly in GaN, were too large by 0.17 eV on average (53% of their mean), as an offset and not a factor, though changes within a host were good to 28%."], "members": [{"member": "(+1/0)", "note": "It lies on the hexagonal site of Si. Its own record has further notes. r²SCAN's rests on an extended curve.", "HSE06": 0.2, "DD-r²SCAN": 0.2, "HISS": 0.23, "r²SCAN": 0.14}, {"member": "(0/-1)", "note": "It lies on the hexagonal site of Si.", "HSE06": 0.27, "DD-r²SCAN": 0.27, "HISS": 0.3, "r²SCAN": 0.25}, {"member": "(-1/-2)", "note": "It lies on the hexagonal site of Si.", "HSE06": 0.28, "DD-r²SCAN": 0.28, "HISS": 0.3, "r²SCAN": 0.25}, {"member": "(-2/-3)", "note": "It lies on the hexagonal site of Si.", "HSE06": 0.26, "DD-r²SCAN": 0.26, "HISS": 0.29, "r²SCAN": 0.23}], "agreement": {"margin": 0.03, "all methods": {"on_each_member's_sign": {"agree": 4, "disagree": 0}, "on_each_pair's_order": {"agree": 3, "disagree": 0, "too_close_to_tell": 3}}, "DD-r²SCAN against HSE06": {"on_each_member's_sign": {"agree": 4, "disagree": 0}, "on_each_pair's_order": {"agree": 3, "disagree": 0, "too_close_to_tell": 3}, "mean_difference": 0.0, "mean_absolute_difference_as_percent_of_the_mean_size": 0.0, "mean_absolute_difference_in_changes_between_members_as_percent_of_their_mean_size": 0.0}, "HISS against HSE06": {"on_each_member's_sign": {"agree": 4, "disagree": 0}, "on_each_pair's_order": {"agree": 3, "disagree": 0, "too_close_to_tell": 3}, "mean_difference": 0.0275, "mean_absolute_difference_as_percent_of_the_mean_size": 10.9, "mean_absolute_difference_in_changes_between_members_as_percent_of_their_mean_size": 12.0}, "r²SCAN against HSE06": {"on_each_member's_sign": {"agree": 4, "disagree": 0}, "on_each_pair's_order": {"agree": 3, "disagree": 0, "too_close_to_tell": 3}, "mean_difference": -0.035, "mean_absolute_difference_as_percent_of_the_mean_size": 13.9, "mean_absolute_difference_in_changes_between_members_as_percent_of_their_mean_size": 48.0}}}, {"quantity": "the classical barrier to capturing an electron, in eV, where the level is in the gap and the curves give one under 2.5", "methods_and_checks": ["DFT, in supercells of 120 to 224 sites, with the screened hybrid HSE06, r²SCAN with 1/ε∞ of exact exchange (DD-r²SCAN), the middle-range hybrid HISS and plain r²SCAN. Each has its own band edges and its own curves, along the line between the two charges' minima. A small v is a vacancy. These missed their lab check: half of 16 in HSE06 were 0.12 to 2.3 eV where the measured activation energy is under 0.09, so a high one doesn't show that the real capture is slow."], "members": [{"member": "(+1/0)", "note": "It lies on the hexagonal site of Si. Its own record has further notes. HSE06's is over 2.5."}, {"member": "(0/-1)", "note": "It lies on the hexagonal site of Si. HSE06's and r²SCAN's rest on an extended curve."}, {"member": "(-1/-2)", "note": "It lies on the hexagonal site of Si. HSE06's, DD-r²SCAN's, HISS's and r²SCAN's rest on an extended curve."}, {"member": "(-2/-3)", "note": "It lies on the hexagonal site of Si.", "HSE06": 0.01, "DD-r²SCAN": 0.09, "HISS": 0.08, "r²SCAN": 0.0}]}, {"quantity": "the classical barrier to capturing a hole, in eV, where the level is in the gap and the curves give one under 2.5", "methods_and_checks": ["DFT, in supercells of 120 to 224 sites, with the screened hybrid HSE06, r²SCAN with 1/ε∞ of exact exchange (DD-r²SCAN), the middle-range hybrid HISS and plain r²SCAN. Each has its own band edges and its own curves, along the line between the two charges' minima. A small v is a vacancy. These missed their lab check: half of 16 in HSE06 were 0.12 to 2.3 eV where the measured activation energy is under 0.09, so a high one doesn't show that the real capture is slow."], "members": [{"member": "(+1/0)", "note": "It lies on the hexagonal site of Si. Its own record has further notes.", "HSE06": 0.02, "DD-r²SCAN": 0.0, "HISS": 0.0}, {"member": "(0/-1)", "note": "It lies on the hexagonal site of Si."}, {"member": "(-1/-2)", "note": "It lies on the hexagonal site of Si. HSE06's and r²SCAN's rest on an extended curve."}, {"member": "(-2/-3)", "note": "It lies on the hexagonal site of Si. HSE06's is over 2.5."}]}]}